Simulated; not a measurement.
{"formula": "V6CoSi", "space_group": "Pm-3", "property": "electric field gradients and quadrupole couplings", "method": {"name": "r²SCAN", "program": "dft", "known_error": "In our tests on 74 crystals, none a known magnet or with a U, 83 quadrupole couplings lay typically 10% from the measured ones, but small ones can be far off, and in four salts with nearly degenerate d orbitals Fe's Mössbauer splittings were mostly 1.6 to 3 times too large."}, "notes": ["The gradients are for atoms at rest. Vzz is the tensor's principal value of largest size. A coupling is the size of eQVzz/h, for the isotope's tabulated quadrupole moment Q (Stone, IAEA, INDC(NDS)-0833, 2021).", "The remaining notes are on the crystal's structure and ground state.", "r²SCAN puts the magnetic metals Cr, Fe and Co too low in energy beside many of their compounds, so one that has been made can seem unstable, most of all where that element is among its competing phases."], "caution": "Some of these results are doubtful; see the notes after them.", "values": {"sites": {"V": {"Vzz_1e21_V_per_m2": 3.38, "asymmetry": 0.76, "isotope": "51V", "quadrupole_coupling_size_MHz": 4.25, "highest_NQR_line_MHz": 0.855}, "Co": {"Vzz_1e21_V_per_m2": 0.79, "asymmetry": 0.72, "isotope": "59Co", "quadrupole_coupling_size_MHz": 8.05, "highest_NQR_line_MHz": 1.63}, "Si": {"Vzz_1e21_V_per_m2": 0.09, "asymmetry": 0.27}}}, "structure": {"cell": {"a": 4.649}, "sites": [["V", "6f", 0.2468, 0, 0.5], ["Co", "1a", 0, 0, 0], ["Si", "1b", 0.5, 0.5, 0.5]], "relaxed_in": "r²SCAN", "starting_structure": "a calculated one from the Open Quantum Materials Database"}, "ground_state": {"method": "r²SCAN", "program": "dft", "energy_above_hull_meV_per_atom": 30, "magnetic_order": "antiferromagnetic"}, "notes_on_the_results": {"notes": ["By Löwdin's projections, V's d orbitals hold 4.07 electrons, and dxy + dx²−y² − (dxz + dyz)/2 − dz² is −0.23, with z along the axis of Vzz. These counts move charge from anions to cations, so they compare only between sites with like neighbours, and to about 0.03 electron. A positive imbalance makes Vzz more positive, but uneven p orbitals, which aren't counted, often outweigh it.", "At Co and Si, a coarser mesh of k-points may change the gradient by up to a quarter, or by 0.04 × 10²¹ V/m² where it is small.", "The gradients are those of the magnetic state, whose order, uneven filling of the orbitals or slight distortion can give a site a gradient or an asymmetry that the structure's symmetry forbids. Where it makes a site's atoms differ, the largest is given. Vzz runs from ±2.74 to 3.38 at V. An NQR line leaves out the hyperfine field of that order, which would split it.", "The remaining notes are on the crystal's structure and ground state.", "DFT often gives a metal weak moments that the real one lacks, so this one's may not be real."]}, "run_times": {"this_property": ["r²SCAN single point with electric field gradients, 2 runs (16 atoms, spin-polarised): 54 s (448 k-points) and 2.1 min (900 k-points) on 16 vCPUs (AMD EPYC).", "r²SCAN single point (16 atoms, 432 k-points, spin-polarised): 65 s on 16 vCPUs (AMD EPYC).", "Together these used 65 vCPU-minutes."]}}